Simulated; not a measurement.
{"formula": "BaSnS2", "space_group": "Pnma", "property": "effective masses", "method": {"name": "r²SCAN+rVV10 without spin–orbit coupling or phonons, as the bare bands' conductivity masses, averaged over each edge's carriers at 300 K", "program": "The DFT code and BoltzTraP2 26.3.1", "known_error": "In our tests against HSE06 with spin–orbit coupling, r²SCAN's mean masses were 8% off for the electrons of 12 semiconductors and 13% off for the holes of nine, which were mostly too light."}, "notes": ["A carrier's mass is the harmonic mean over directions.", "The distance to the next band is the least at one k-point, among the states within 0.1 eV of the edge.", "Coordinates of k are in the reciprocal axes of the conventional cell.", "The remaining notes are on the crystal's structure and ground state.", "The gap in r²SCAN+rVV10 is typically 20 to 30% too narrow, by our tests."], "structure": {"cell": {"a": 8.199, "b": 4.01, "c": 14.513}, "sites": [["Ba", "4c", 0.0901, 0.25, 0.1574], ["Sn", "4c", 0.3515, 0.25, 0.9146], ["S", "4c", 0.1782, 0.25, 0.7694], ["S", "4c", 0.3087, 0.25, 0.4929]], "relaxed_in": "r²SCAN+rVV10", "starting_structure": "a calculated one from the Open Quantum Materials Database"}, "values": {"electron_mass_mₑ": 0.66, "electron_masses_by_direction_mₑ": {"along b": 0.3, "along c": 1.3, "along a": 2.5}, "electron_density_of_states_mass_mₑ": 1.5, "effective_density_of_conduction_states_at_300_K_per_cm3": 4.6e+19, "conduction_bottom_at": "zone-boundary point k = (0.5, 0, 0)", "distance_to_the_next_conduction_band_eV": 0.0, "hole_mass_mₑ": 0.86, "hole_masses_by_direction_mₑ": {"along c": 0.51, "along b": 0.91, "along a": 2.4}, "hole_density_of_states_mass_mₑ": 0.97, "effective_density_of_valence_states_at_300_K_per_cm3": 2.4e+19, "valence_top_at": "Γ", "distance_to_the_next_valence_band_eV": 0.09}, "ground_state": {"method": "r²SCAN+rVV10", "program": "dft", "energy_above_hull_meV_per_atom": 59, "magnetic_order": "none"}, "notes_on_the_results": {"notes": ["Two bands meet at the conduction bottom, to within 5 meV.", "The remaining notes are on the crystal's structure and ground state.", "The crystal lies 59 meV per atom above another structure of this formula, a measured one (COD 2106986) in space group P2_1/c."]}, "run_times": {"this_property": ["r²SCAN+rVV10 single point with band energies, 6 runs (16 atoms, 24 k-points): from 15 s (bands at 32 k-points) to 2.0 min (bands at 320 k-points) on 16 vCPUs, summing to 3.9 min.", "r²SCAN+rVV10 single point with band energies (16 atoms, 24 k-points, bands at 1 k-point): 14 s on 4 vCPUs (Intel Xeon).", "BoltzTraP2, band interpolation and Boltzmann transport (16 atoms, 6 bands, 673 irreducible k-points): 14 s on 4 vCPUs (Intel Xeon).", "Together these used 64 vCPU-minutes."]}}